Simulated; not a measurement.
{"series": "Monolayers with Li as an adatom", "what_changes": "the host", "about": "These values are gathered from the members' own records, and the series may have further members that aren't given here. A pair of members is compared in the methods that have both. The methods disagree on it if two put it in opposite orders, each by more than any stated margin, and it's otherwise too close to tell if one is within that margin. Signs are counted likewise. A percentage is null where the mean size is within the margin. Agreement between methods doesn't show that they're right.", "quantities": [{"quantity": "the neutral defect's formation energy, with every element from its own phase, in eV", "methods_and_checks": ["Plane-wave DFT, of single defects or pairs in free-standing monolayers, in cells of 72 to 252 sites at Γ, with no spin–orbit coupling. Each charge's lowest shape and spin was searched for, and charged cells are corrected to a lone defect. HSE06, r²SCAN+rVV10 and rev-vdW-DF2 are relaxed on their own lattices. The screened hybrid, whose exact exchange follows the sheet's screening, is a single point on HSE06's structure. X_Y is X on a site of Y, v a vacancy, ad an adatom and i an interstitial. The levels missed their lab check, by about 15% of the gap against 12 that were measured on substrates, and ordered those no better than chance. HSE06's type of doping was right in 24 of 26 cases. No formation energy was checked against a measurement."], "members": [{"member": "Li_ad in MoS₂", "note": "The defect overlaps its images, so this value depends on the cell's size. In r²SCAN+rVV10 it moves by +0.19 eV from Γ to the zone's boundary. In r²SCAN+rVV10 and rev-vdW-DF2 a carrier spreads over the cell, unlike in HSE06.", "HSE06": -0.19, "r²SCAN+rVV10": -0.38, "rev-vdW-DF2": -0.26}, {"member": "Li_ad in WS₂", "note": "A carrier spreads over the cell, so this value depends on the cell's size. In r²SCAN+rVV10 it moves by +0.25 eV from Γ to the zone's boundary.", "HSE06": 0.25, "r²SCAN+rVV10": 0.05, "rev-vdW-DF2": 0.11}, {"member": "Li_ad in WSe₂", "note": "The defect overlaps its images, so this value depends on the cell's size. In r²SCAN+rVV10 it moves by +0.17 eV from Γ to the zone's boundary. In r²SCAN+rVV10, rev-vdW-DF2 and r²SCAN+rVV10 in the large cell a carrier spreads over the cell, unlike in HSE06.", "HSE06": 0.5, "r²SCAN+rVV10": 0.32, "rev-vdW-DF2": 0.36}, {"member": "Li_ad in MoSe₂", "note": "The defect overlaps its images, so this value depends on the cell's size. In r²SCAN+rVV10 it moves by +0.12 eV from Γ to the zone's boundary.", "HSE06": 0.07, "r²SCAN+rVV10": -0.06, "rev-vdW-DF2": 0.06}, {"member": "Li_ad in MoTe₂", "note": "In rev-vdW-DF2 a carrier spreads over the cell, unlike in HSE06.", "HSE06": 0.05, "r²SCAN+rVV10": 0.05, "rev-vdW-DF2": 0.15}, {"member": "Li_ad in h-BN", "note": "At the charge 0, r²SCAN+rVV10 has another shape or spin than HSE06, and rev-vdW-DF2 starts from that.", "HSE06": 1.54, "r²SCAN+rVV10": 1.47, "rev-vdW-DF2": 1.39}, {"member": "Li_ad in InSe", "note": "A carrier spreads over the cell, so this value depends on the cell's size. In r²SCAN+rVV10 it moves by +0.33 eV from Γ to the zone's boundary.", "HSE06": -0.14, "r²SCAN+rVV10": -0.2, "rev-vdW-DF2": -0.57}, {"member": "Li_ad in HfS₂", "note": "A carrier spreads over the cell, so this value depends on the cell's size. In r²SCAN+rVV10 it moves by +0.06 eV from Γ to the zone's boundary.", "HSE06": -1.03, "r²SCAN+rVV10": -1.24, "rev-vdW-DF2": -1.31}, {"member": "Li_ad in ZrS₂", "note": "A carrier spreads over the cell, so this value depends on the cell's size. In r²SCAN+rVV10 it moves by +0.05 eV from Γ to the zone's boundary.", "HSE06": -1.27, "r²SCAN+rVV10": -1.48, "rev-vdW-DF2": -1.52}, {"member": "Li_ad in HfSe₂", "note": "A carrier spreads over the cell, so this value depends on the cell's size. In r²SCAN+rVV10 it moves by +0.05 eV from Γ to the zone's boundary.", "HSE06": -0.94, "r²SCAN+rVV10": -1.1, "rev-vdW-DF2": -1.15}, {"member": "Li_ad in ZrSe₂", "note": "A carrier spreads over the cell, so this value depends on the cell's size. In r²SCAN+rVV10 it moves by +0.07 eV from Γ to the zone's boundary.", "HSE06": -1.19, "r²SCAN+rVV10": -1.36, "rev-vdW-DF2": -1.38}, {"member": "Li_ad in PtSe₂", "HSE06": -0.44, "r²SCAN+rVV10": -0.52, "rev-vdW-DF2": -0.52}, {"member": "Li_ad in PtS₂", "HSE06": -0.64, "r²SCAN+rVV10": -0.73, "rev-vdW-DF2": -0.66}, {"member": "Li_ad in SnS₂", "note": "A carrier spreads over the cell, so this value depends on the cell's size. In r²SCAN+rVV10 it moves by +0.17 eV from Γ to the zone's boundary.", "HSE06": -1.01, "r²SCAN+rVV10": -1.24, "rev-vdW-DF2": -1.41}, {"member": "Li_ad in SnSe₂", "note": "A carrier spreads over the cell, so this value depends on the cell's size. In r²SCAN+rVV10 it moves by +0.18 eV from Γ to the zone's boundary.", "HSE06": -1.22, "r²SCAN+rVV10": -1.38, "rev-vdW-DF2": -1.49}, {"member": "Li_ad in PdSe₂", "HSE06": -0.46, "r²SCAN+rVV10": -0.64, "rev-vdW-DF2": -0.6}, {"member": "Li_ad in GaSe", "note": "In rev-vdW-DF2 a carrier spreads over the cell, unlike in HSE06.", "HSE06": 0.52, "r²SCAN+rVV10": 0.46, "rev-vdW-DF2": 0.05}, {"member": "Li_ad in GaS", "HSE06": 0.43, "r²SCAN+rVV10": 0.35, "rev-vdW-DF2": 0.26}, {"member": "Li_ad in GaTe", "note": "A carrier spreads over the cell, so this value depends on the cell's size. In r²SCAN+rVV10 it moves by +0.16 eV from Γ to the zone's boundary.", "HSE06": 0.43, "r²SCAN+rVV10": 0.31, "rev-vdW-DF2": 0.06}, {"member": "Li_ad in SnO", "note": "In HSE06 the neutral adatom has moved one of the sheet's atoms 1.3 Å off its site, so this isn't a plain adatom's value. At the charge 0, r²SCAN+rVV10 has another shape or spin than HSE06, and rev-vdW-DF2 starts from that. At the charge 0 the same atoms were 0.5 eV lower as another defect, in HSE06, which isn't counted.", "HSE06": 0.51, "r²SCAN+rVV10": 0.58, "rev-vdW-DF2": 0.5}, {"member": "Li_ad in SnSe", "note": "A carrier spreads over the cell, so this value depends on the cell's size. In r²SCAN+rVV10 it moves by +0.31 eV from Γ to the zone's boundary. At the charge 0 the same atoms were 0.1 eV lower as another defect, in HSE06, which isn't counted.", "HSE06": 0.1, "r²SCAN+rVV10": 0.06, "rev-vdW-DF2": -0.03}, {"member": "Li_ad in GeS", "note": "In HSE06 the neutral adatom has moved one of the sheet's atoms 1.4 Å off its site, so this isn't a plain adatom's value.", "HSE06": -0.17, "r²SCAN+rVV10": -0.2}, {"member": "Li_ad in GeSe", "note": "In rev-vdW-DF2 a carrier spreads over the cell, unlike in HSE06.", "HSE06": 0.14, "r²SCAN+rVV10": 0.08, "rev-vdW-DF2": 0.1}, {"member": "Li_ad in MoSSe on the S face", "note": "The defect overlaps its images, so this value depends on the cell's size. In r²SCAN+rVV10 it moves by +0.16 eV from Γ to the zone's boundary. In r²SCAN+rVV10 and rev-vdW-DF2 a carrier spreads over the cell, unlike in HSE06.", "HSE06": -0.42, "r²SCAN+rVV10": -0.59, "rev-vdW-DF2": -0.47}, {"member": "Li_ad in MoSSe on the Se face", "note": "The defect overlaps its images, so this value depends on the cell's size. In r²SCAN+rVV10 it moves by +0.13 eV from Γ to the zone's boundary.", "HSE06": 0.33, "r²SCAN+rVV10": 0.13, "rev-vdW-DF2": 0.24}, {"member": "Li_ad in WSSe on the S face", "note": "A carrier spreads over the cell, so this value depends on the cell's size. In r²SCAN+rVV10 it moves by +0.21 eV from Γ to the zone's boundary.", "HSE06": 0.03, "r²SCAN+rVV10": -0.17, "rev-vdW-DF2": -0.12}, {"member": "Li_ad in WTe₂", "note": "The defect overlaps its images, so this value depends on the cell's size. In r²SCAN+rVV10 it moves by +0.20 eV from Γ to the zone's boundary. In r²SCAN+rVV10 and rev-vdW-DF2 a carrier spreads over the cell, unlike in HSE06.", "HSE06": 0.38, "r²SCAN+rVV10": 0.27, "rev-vdW-DF2": 0.32}, {"member": "Li_ad in antimonene", "note": "The defect overlaps its images, so this value depends on the cell's size. In r²SCAN+rVV10 it moves by +0.14 eV from Γ to the zone's boundary. In rev-vdW-DF2 a carrier spreads over the cell, unlike in HSE06. The defect bends or strains the whole cell, so its energies depend on the cell's size, and a substrate would change them.", "HSE06": 0.27, "r²SCAN+rVV10": 0.2, "rev-vdW-DF2": 0.18}], "agreement": {"margin": 0.1, "all methods": {"on_each_member's_sign": {"agree": 20, "disagree": 0, "too_close_to_tell": 8}, "on_each_pair's_order": {"agree": 303, "disagree": 8, "too_close_to_tell": 67}}, "r²SCAN+rVV10 against HSE06": {"on_each_member's_sign": {"agree": 22, "disagree": 0, "too_close_to_tell": 6}, "on_each_pair's_order": {"agree": 328, "disagree": 0, "too_close_to_tell": 50}, "mean_difference": -0.121, "mean_absolute_difference_as_percent_of_the_mean_size": 24.1, "mean_absolute_difference_in_changes_between_members_as_percent_of_their_mean_size": 11.4}, "rev-vdW-DF2 against HSE06": {"on_each_member's_sign": {"agree": 20, "disagree": 0, "too_close_to_tell": 7}, "on_each_pair's_order": {"agree": 284, "disagree": 4, "too_close_to_tell": 63}, "mean_difference": -0.16, "mean_absolute_difference_as_percent_of_the_mean_size": 31.1, "mean_absolute_difference_in_changes_between_members_as_percent_of_their_mean_size": 20.3}}}, {"quantity": "the (+1/0) level, in eV above the middle of each method's own gap", "methods_and_checks": ["Plane-wave DFT, of single defects or pairs in free-standing monolayers, in cells of 72 to 252 sites at Γ, with no spin–orbit coupling. Each charge's lowest shape and spin was searched for, and charged cells are corrected to a lone defect. HSE06, r²SCAN+rVV10 and rev-vdW-DF2 are relaxed on their own lattices. The screened hybrid, whose exact exchange follows the sheet's screening, is a single point on HSE06's structure. X_Y is X on a site of Y, v a vacancy, ad an adatom and i an interstitial. The levels missed their lab check, by about 15% of the gap against 12 that were measured on substrates, and ordered those no better than chance. HSE06's type of doping was right in 24 of 26 cases. No formation energy was checked against a measurement."], "members": [{"member": "Li_ad in MoS₂", "note": "HSE06's gap is 2.22 eV. The defect overlaps its images, so this value depends on the cell's size. In r²SCAN+rVV10 it moves by +0.19 eV from Γ to the zone's boundary. In the screened hybrid, r²SCAN+rVV10, rev-vdW-DF2 and r²SCAN+rVV10 with spin–orbit coupling a carrier spreads over the cell, unlike in HSE06.", "HSE06": 0.62, "screened hybrid": 0.64, "r²SCAN+rVV10": 0.48, "rev-vdW-DF2": 0.48}, {"member": "Li_ad in WS₂", "note": "HSE06's gap is 2.36 eV. A carrier spreads over the cell, so this is a shallow, band-like level whose depth is mostly set by the cell's size, above all in the screened hybrid. In r²SCAN+rVV10 it moves by +0.25 eV from Γ to the zone's boundary.", "HSE06": 0.69, "screened hybrid": 0.68, "r²SCAN+rVV10": 0.56, "rev-vdW-DF2": 0.52}, {"member": "Li_ad in WSe₂", "note": "HSE06's gap is 2.08 eV. The defect overlaps its images, so this value depends on the cell's size. In r²SCAN+rVV10 it moves by +0.17 eV from Γ to the zone's boundary. In r²SCAN+rVV10, rev-vdW-DF2, r²SCAN+rVV10 with spin–orbit coupling and r²SCAN+rVV10 in the large cell a carrier spreads over the cell, unlike in HSE06.", "HSE06": 0.55, "screened hybrid": 0.55, "r²SCAN+rVV10": 0.45, "rev-vdW-DF2": 0.38}, {"member": "Li_ad in MoSe₂", "note": "HSE06's gap is 1.98 eV. In r²SCAN+rVV10 with spin–orbit coupling a carrier spreads over the cell, unlike in HSE06.", "HSE06": 0.43, "screened hybrid": 0.49, "r²SCAN+rVV10": 0.41, "rev-vdW-DF2": 0.38}, {"member": "Li_ad in MoTe₂", "note": "HSE06's gap is 1.57 eV. In rev-vdW-DF2 a carrier spreads over the cell, unlike in HSE06.", "HSE06": 0.17, "screened hybrid": 0.27, "r²SCAN+rVV10": 0.25, "rev-vdW-DF2": 0.26}, {"member": "Li_ad in h-BN", "note": "HSE06's gap is 5.67 eV. At the charge 0, r²SCAN+rVV10 has another shape or spin than HSE06, and rev-vdW-DF2 starts from that.", "HSE06": 0.33, "screened hybrid": 0.58, "r²SCAN+rVV10": 0.03, "rev-vdW-DF2": 0.14}, {"member": "Li_ad in InSe", "note": "HSE06's gap is 2.27 eV. A carrier spreads over the cell, so this is a shallow, band-like level whose depth is mostly set by the cell's size, above all in the screened hybrid. In r²SCAN+rVV10 it moves by +0.33 eV from Γ to the zone's boundary.", "HSE06": 0.76, "screened hybrid": 0.85, "r²SCAN+rVV10": 0.68, "rev-vdW-DF2": 0.38}, {"member": "Li_ad in HfS₂", "note": "HSE06's gap is 2.18 eV. A carrier spreads over the cell, so this is a shallow, band-like level whose depth is mostly set by the cell's size, above all in the screened hybrid. In r²SCAN+rVV10 it moves by +0.05 eV from Γ to the zone's boundary.", "HSE06": 0.83, "screened hybrid": 0.86, "r²SCAN+rVV10": 0.58, "rev-vdW-DF2": 0.39}, {"member": "Li_ad in ZrS₂", "note": "HSE06's gap is 2.05 eV. A carrier spreads over the cell, so this is a shallow, band-like level whose depth is mostly set by the cell's size, above all in the screened hybrid. In r²SCAN+rVV10 it moves by +0.04 eV from Γ to the zone's boundary.", "HSE06": 0.79, "screened hybrid": 0.78, "r²SCAN+rVV10": 0.57, "rev-vdW-DF2": 0.38}, {"member": "Li_ad in HfSe₂", "note": "HSE06's gap is 1.36 eV. A carrier spreads over the cell, so this is a shallow, band-like level whose depth is mostly set by the cell's size, above all in the screened hybrid. In r²SCAN+rVV10 it moves by +0.04 eV from Γ to the zone's boundary.", "HSE06": 0.45, "screened hybrid": 0.47, "r²SCAN+rVV10": 0.28, "rev-vdW-DF2": 0.1}, {"member": "Li_ad in ZrSe₂", "note": "HSE06's gap is 1.21 eV. A carrier spreads over the cell, so this is a shallow, band-like level whose depth is mostly set by the cell's size, above all in the screened hybrid. In r²SCAN+rVV10 it moves by +0.06 eV from Γ to the zone's boundary.", "HSE06": 0.4, "screened hybrid": 0.39, "r²SCAN+rVV10": 0.25, "rev-vdW-DF2": 0.07}, {"member": "Li_ad in PtSe₂", "note": "HSE06's gap is 1.98 eV.", "HSE06": 0.36, "screened hybrid": 0.38, "r²SCAN+rVV10": 0.34, "rev-vdW-DF2": 0.26}, {"member": "Li_ad in PtS₂", "note": "HSE06's gap is 2.69 eV.", "HSE06": 0.52, "screened hybrid": 0.49, "r²SCAN+rVV10": 0.47, "rev-vdW-DF2": 0.43}, {"member": "Li_ad in SnS₂", "note": "HSE06's gap is 2.52 eV. A carrier spreads over the cell, so this is a shallow, band-like level whose depth is mostly set by the cell's size, above all in the screened hybrid. In r²SCAN+rVV10 it moves by +0.17 eV from Γ to the zone's boundary.", "HSE06": 0.81, "screened hybrid": 0.88, "r²SCAN+rVV10": 0.57, "rev-vdW-DF2": 0.35}, {"member": "Li_ad in SnSe₂", "note": "HSE06's gap is 1.52 eV. A carrier spreads over the cell, so this is a shallow, band-like level whose depth is mostly set by the cell's size, above all in the screened hybrid. In r²SCAN+rVV10 it moves by +0.18 eV from Γ to the zone's boundary.", "HSE06": 0.39, "screened hybrid": 0.42, "r²SCAN+rVV10": 0.21, "rev-vdW-DF2": 0.03}, {"member": "Li_ad in PdSe₂", "note": "HSE06's gap is 2.21 eV.", "HSE06": 0.1, "screened hybrid": 0.02, "r²SCAN+rVV10": -0.05, "rev-vdW-DF2": -0.03}, {"member": "Li_ad in GaSe", "note": "HSE06's gap is 2.85 eV. In rev-vdW-DF2 a carrier spreads over the cell, unlike in HSE06. In HSE06 the charge 0 is never the lowest (negative U).", "HSE06": 0.9, "screened hybrid": 0.9, "r²SCAN+rVV10": 0.77, "rev-vdW-DF2": 0.56}, {"member": "Li_ad in GaS", "note": "HSE06's gap is 3.24 eV.", "HSE06": 1.0, "screened hybrid": 1.01, "r²SCAN+rVV10": 0.9, "rev-vdW-DF2": 0.83}, {"member": "Li_ad in GaTe", "note": "HSE06's gap is 2.17 eV. A carrier spreads over the cell, so this is a shallow, band-like level whose depth is mostly set by the cell's size, above all in the screened hybrid. In r²SCAN+rVV10 it moves by +0.16 eV from Γ to the zone's boundary.", "HSE06": 0.68, "screened hybrid": 0.71, "r²SCAN+rVV10": 0.54, "rev-vdW-DF2": 0.36}, {"member": "Li_ad in SnO", "note": "HSE06's gap is 3.99 eV. In HSE06 the neutral adatom has moved one of the sheet's atoms 1.3 Å off its site, so this isn't a plain adatom's value. At the charge 0, r²SCAN+rVV10 has another shape or spin than HSE06, and rev-vdW-DF2 starts from that. At the charge 0 the same atoms were 0.5 eV lower as another defect, in HSE06, which isn't counted.", "HSE06": 0.39, "screened hybrid": 0.39, "r²SCAN+rVV10": 0.38, "rev-vdW-DF2": 0.44}, {"member": "Li_ad in SnSe", "note": "HSE06's gap is 1.60 eV. A carrier spreads over the cell, so this is a shallow, band-like level whose depth is mostly set by the cell's size, above all in the screened hybrid. In r²SCAN+rVV10 it moves by +0.31 eV from Γ to the zone's boundary. At the charge 0 the same atoms were 0.1 eV lower as another defect, in HSE06, which isn't counted. In HSE06 the charge 0 is never the lowest (negative U).", "HSE06": 0.54, "screened hybrid": 0.63, "r²SCAN+rVV10": 0.46, "rev-vdW-DF2": 0.31}, {"member": "Li_ad in GeS", "note": "HSE06's gap is 2.46 eV. In HSE06 the neutral adatom has moved one of the sheet's atoms 1.4 Å off its site, so this level may join two forms.", "HSE06": 0.33, "screened hybrid": 0.29, "r²SCAN+rVV10": 0.27}, {"member": "Li_ad in GeSe", "note": "HSE06's gap is 1.91 eV. In rev-vdW-DF2 a carrier spreads over the cell, unlike in HSE06. In HSE06 the charge 0 is never the lowest (negative U).", "HSE06": 0.48, "screened hybrid": 0.43, "r²SCAN+rVV10": 0.42, "rev-vdW-DF2": 0.25}, {"member": "Li_ad in MoSSe on the S face", "note": "HSE06's gap is 2.10 eV. The defect overlaps its images, so this value depends on the cell's size. In r²SCAN+rVV10 it moves by +0.16 eV from Γ to the zone's boundary. In r²SCAN+rVV10, rev-vdW-DF2 and r²SCAN+rVV10 with spin–orbit coupling a carrier spreads over the cell, unlike in HSE06.", "HSE06": 0.58, "screened hybrid": 0.59, "r²SCAN+rVV10": 0.45, "rev-vdW-DF2": 0.44}, {"member": "Li_ad in MoSSe on the Se face", "note": "HSE06's gap is 2.10 eV. The defect overlaps its images, so this value depends on the cell's size. In r²SCAN+rVV10 it moves by +0.12 eV from Γ to the zone's boundary. In r²SCAN+rVV10 with spin–orbit coupling a carrier spreads over the cell, unlike in HSE06.", "HSE06": 0.54, "screened hybrid": 0.56, "r²SCAN+rVV10": 0.44, "rev-vdW-DF2": 0.41}, {"member": "Li_ad in WSSe on the S face", "note": "HSE06's gap is 2.24 eV. A carrier spreads over the cell, so this is a shallow, band-like level whose depth is mostly set by the cell's size, above all in the screened hybrid. In r²SCAN+rVV10 it moves by +0.22 eV from Γ to the zone's boundary.", "HSE06": 0.64, "screened hybrid": 0.63, "r²SCAN+rVV10": 0.52, "rev-vdW-DF2": 0.46}, {"member": "Li_ad in WTe₂", "note": "HSE06's gap is 1.53 eV. The defect overlaps its images, so this value depends on the cell's size. In r²SCAN+rVV10 it moves by +0.20 eV from Γ to the zone's boundary. In r²SCAN+rVV10, rev-vdW-DF2 and r²SCAN+rVV10 with spin–orbit coupling a carrier spreads over the cell, unlike in HSE06.", "HSE06": 0.29, "screened hybrid": 0.32, "r²SCAN+rVV10": 0.26, "rev-vdW-DF2": 0.24}, {"member": "Li_ad in antimonene", "note": "HSE06's gap is 1.80 eV. The defect overlaps its images, so this value depends on the cell's size. In r²SCAN+rVV10 it moves by +0.14 eV from Γ to the zone's boundary. In rev-vdW-DF2 a carrier spreads over the cell, unlike in HSE06.", "HSE06": 0.26, "screened hybrid": 0.27, "r²SCAN+rVV10": 0.16, "rev-vdW-DF2": 0.08}], "agreement": {"margin": 0.1, "all methods": {"on_each_member's_sign": {"agree": 22, "disagree": 0, "too_close_to_tell": 6}, "on_each_pair's_order": {"agree": 177, "disagree": 22, "too_close_to_tell": 179}}, "screened hybrid against HSE06": {"on_each_member's_sign": {"agree": 27, "disagree": 0, "too_close_to_tell": 1}, "on_each_pair's_order": {"agree": 263, "disagree": 2, "too_close_to_tell": 113}, "mean_difference": 0.0232, "mean_absolute_difference_as_percent_of_the_mean_size": 7.6, "mean_absolute_difference_in_changes_between_members_as_percent_of_their_mean_size": 23.3}, "r²SCAN+rVV10 against HSE06": {"on_each_member's_sign": {"agree": 26, "disagree": 0, "too_close_to_tell": 2}, "on_each_pair's_order": {"agree": 239, "disagree": 1, "too_close_to_tell": 138}, "mean_difference": -0.114, "mean_absolute_difference_as_percent_of_the_mean_size": 22.5, "mean_absolute_difference_in_changes_between_members_as_percent_of_their_mean_size": 35.4}, "rev-vdW-DF2 against HSE06": {"on_each_member's_sign": {"agree": 22, "disagree": 0, "too_close_to_tell": 5}, "on_each_pair's_order": {"agree": 177, "disagree": 11, "too_close_to_tell": 163}, "mean_difference": -0.207, "mean_absolute_difference_as_percent_of_the_mean_size": 40.6, "mean_absolute_difference_in_changes_between_members_as_percent_of_their_mean_size": 63.3}}}, {"quantity": "the (0/-1) level, in eV above the middle of each method's own gap", "methods_and_checks": ["Plane-wave DFT, of single defects or pairs in free-standing monolayers, in cells of 72 to 252 sites at Γ, with no spin–orbit coupling. Each charge's lowest shape and spin was searched for, and charged cells are corrected to a lone defect. HSE06, r²SCAN+rVV10 and rev-vdW-DF2 are relaxed on their own lattices. The screened hybrid, whose exact exchange follows the sheet's screening, is a single point on HSE06's structure. X_Y is X on a site of Y, v a vacancy, ad an adatom and i an interstitial. The levels missed their lab check, by about 15% of the gap against 12 that were measured on substrates, and ordered those no better than chance. HSE06's type of doping was right in 24 of 26 cases. No formation energy was checked against a measurement."], "members": [{"member": "Li_ad in MoS₂", "note": "No such level was found in or near the gap."}, {"member": "Li_ad in WS₂", "note": "No such level was found in or near the gap."}, {"member": "Li_ad in WSe₂", "note": "HSE06's gap is 2.08 eV. The defect overlaps its images, so this value depends on the cell's size. In r²SCAN+rVV10 it moves by -0.17 eV from Γ to the zone's boundary. In r²SCAN+rVV10, rev-vdW-DF2, r²SCAN+rVV10 with spin–orbit coupling and r²SCAN+rVV10 in the large cell a carrier spreads over the cell, unlike in HSE06. At the charge -1 the carrier is lower when spread over the cell in r²SCAN+rVV10, where a higher state that holds it is counted.", "HSE06": 1.25, "screened hybrid": 1.22, "r²SCAN+rVV10": 1.21, "rev-vdW-DF2": 1.05}, {"member": "Li_ad in MoSe₂", "note": "HSE06's gap is 1.98 eV. In HSE06 and the screened hybrid the perfect sheet's own level for trapped electrons is deeper than this one or within 0.2 eV of it, so in this step the defect holds them little better, if at all.", "HSE06": 1.17, "screened hybrid": 1.22}, {"member": "Li_ad in MoTe₂", "note": "HSE06's gap is 1.57 eV. In HSE06 and the screened hybrid the perfect sheet's own level for trapped electrons is deeper than this one or within 0.2 eV of it, so in this step the defect holds them little better, if at all. In rev-vdW-DF2 a carrier spreads over the cell, unlike in HSE06. At the charge -1 the carrier is lower when spread over the cell in r²SCAN+rVV10, where a higher state that holds it is counted.", "HSE06": 0.76, "screened hybrid": 0.86, "r²SCAN+rVV10": 0.93, "rev-vdW-DF2": 0.86}, {"member": "Li_ad in h-BN", "note": "Its ion drifted away from the sheet."}, {"member": "Li_ad in InSe", "note": "HSE06's gap is 2.27 eV. A carrier spreads over the cell at one of the two charges, so this value depends on the cell's size. In r²SCAN+rVV10 it moves by -0.31 eV from Γ to the zone's boundary.", "HSE06": 1.4, "screened hybrid": 1.35, "r²SCAN+rVV10": 1.29, "rev-vdW-DF2": 1.53}, {"member": "Li_ad in HfS₂", "note": "No such level was found in or near the gap."}, {"member": "Li_ad in ZrS₂", "note": "No such level was found in or near the gap."}, {"member": "Li_ad in HfSe₂", "note": "No such level was found in or near the gap."}, {"member": "Li_ad in ZrSe₂", "note": "No such level was found in or near the gap."}, {"member": "Li_ad in PtSe₂", "note": "HSE06's gap is 1.98 eV.", "HSE06": 0.86, "screened hybrid": 0.96, "r²SCAN+rVV10": 0.94, "rev-vdW-DF2": 0.91}, {"member": "Li_ad in PtS₂", "note": "HSE06's gap is 2.69 eV.", "HSE06": 1.15, "screened hybrid": 1.19, "r²SCAN+rVV10": 1.18, "rev-vdW-DF2": 1.06}, {"member": "Li_ad in SnS₂", "note": "HSE06's gap is 2.52 eV. A carrier spreads over the cell at one of the two charges, so this value depends on the cell's size. In r²SCAN+rVV10 it moves by +0.20 eV from Γ to the zone's boundary. At the charge -1, r²SCAN+rVV10 has another shape or spin than HSE06, and rev-vdW-DF2 starts from that.", "HSE06": 1.31, "screened hybrid": 1.33, "r²SCAN+rVV10": 1.23}, {"member": "Li_ad in SnSe₂", "note": "HSE06's gap is 1.52 eV. A carrier spreads over the cell at one of the two charges, so this value depends on the cell's size. At the charge -1 the carrier is lower when spread over the cell in HSE06, where a higher state that holds it is counted.", "HSE06": 0.96, "screened hybrid": 0.98}, {"member": "Li_ad in PdSe₂", "note": "HSE06's gap is 2.21 eV. At the charge -1, r²SCAN+rVV10 has another shape or spin than HSE06, and rev-vdW-DF2 starts from that.", "HSE06": 0.6, "screened hybrid": 0.64, "r²SCAN+rVV10": 0.58, "rev-vdW-DF2": 0.52}, {"member": "Li_ad in GaSe", "note": "HSE06's gap is 2.85 eV. In rev-vdW-DF2 a carrier spreads over the cell, unlike in HSE06. In HSE06 the charge 0 is never the lowest (negative U).", "HSE06": 0.74, "screened hybrid": 0.77, "r²SCAN+rVV10": 0.67, "rev-vdW-DF2": 0.99}, {"member": "Li_ad in GaS", "note": "HSE06's gap is 3.24 eV.", "HSE06": 1.04, "screened hybrid": 1.07, "r²SCAN+rVV10": 0.98, "rev-vdW-DF2": 0.82}, {"member": "Li_ad in GaTe", "note": "HSE06's gap is 2.17 eV. A carrier spreads over the cell at one of the two charges, so this value depends on the cell's size. In r²SCAN+rVV10 it moves by -0.12 eV from Γ to the zone's boundary. At the charge -1 the same atoms were 0.5 eV lower as another defect, in HSE06, which isn't counted.", "HSE06": 0.93, "screened hybrid": 0.9, "r²SCAN+rVV10": 0.98, "rev-vdW-DF2": 1.09}, {"member": "Li_ad in SnO", "note": "HSE06's gap is 3.99 eV. In HSE06 the neutral adatom has moved one of the sheet's atoms 1.3 Å off its site, so this isn't a plain adatom's value. At the charge 0, r²SCAN+rVV10 has another shape or spin than HSE06, and rev-vdW-DF2 starts from that. At the charge 0 the same atoms were 0.5 eV lower as another defect, in HSE06, which isn't counted. At the charge -1 the same atoms were 0.5 eV lower as another defect, in HSE06, which isn't counted.", "HSE06": 0.98, "screened hybrid": 1.11, "r²SCAN+rVV10": 1.03, "rev-vdW-DF2": 0.91}, {"member": "Li_ad in SnSe", "note": "HSE06's gap is 1.60 eV. A carrier spreads over the cell at one of the two charges, so this value depends on the cell's size. In r²SCAN+rVV10 it moves by -0.29 eV from Γ to the zone's boundary. At the charge 0 the same atoms were 0.1 eV lower as another defect, in HSE06, which isn't counted. At the charge -1 the same atoms were 0.3 eV lower as another defect, in r²SCAN+rVV10's rough search, which isn't counted. In HSE06 the charge 0 is never the lowest (negative U).", "HSE06": 0.32, "screened hybrid": 0.16, "r²SCAN+rVV10": 0.31, "rev-vdW-DF2": 0.48}, {"member": "Li_ad in GeS", "note": "HSE06's gap is 2.46 eV. In HSE06 the neutral adatom has moved one of the sheet's atoms 1.4 Å off its site, so this level may join two forms.", "HSE06": 0.74, "screened hybrid": 0.76, "r²SCAN+rVV10": 0.74}, {"member": "Li_ad in GeSe", "note": "HSE06's gap is 1.91 eV. In rev-vdW-DF2 a carrier spreads over the cell, unlike in HSE06. In HSE06 the charge 0 is never the lowest (negative U).", "HSE06": 0.25, "screened hybrid": 0.28, "r²SCAN+rVV10": 0.32, "rev-vdW-DF2": 0.5}, {"member": "Li_ad in MoSSe on the S face", "note": "No such level was found in or near the gap."}, {"member": "Li_ad in MoSSe on the Se face", "note": "No such level was found in or near the gap."}, {"member": "Li_ad in WSSe on the S face", "note": "HSE06's gap is 2.24 eV. A carrier spreads over the cell at one of the two charges, so this value depends on the cell's size.", "HSE06": 1.45, "screened hybrid": 1.43, "rev-vdW-DF2": 1.21}, {"member": "Li_ad in WTe₂", "note": "HSE06's gap is 1.53 eV. The defect overlaps its images, so this value depends on the cell's size. In r²SCAN+rVV10 it moves by -0.20 eV from Γ to the zone's boundary. In HSE06 and the screened hybrid the perfect sheet's own level for trapped electrons is deeper than this one or within 0.2 eV of it, so in this step the defect holds them little better, if at all. In r²SCAN+rVV10, rev-vdW-DF2 and r²SCAN+rVV10 with spin–orbit coupling a carrier spreads over the cell, unlike in HSE06. At the charge -1, r²SCAN+rVV10 has another shape or spin than HSE06, and rev-vdW-DF2 starts from that.", "HSE06": 0.88, "screened hybrid": 0.89, "r²SCAN+rVV10": 0.85, "rev-vdW-DF2": 0.77}, {"member": "Li_ad in antimonene", "note": "HSE06's gap is 1.80 eV. In rev-vdW-DF2 a carrier spreads over the cell, unlike in HSE06.", "HSE06": 0.6, "screened hybrid": 0.6, "r²SCAN+rVV10": 0.65, "rev-vdW-DF2": 0.6}], "agreement": {"margin": 0.1, "all methods": {"on_each_member's_sign": {"agree": 19, "disagree": 0}, "on_each_pair's_order": {"agree": 121, "disagree": 5, "too_close_to_tell": 45}}, "screened hybrid against HSE06": {"on_each_member's_sign": {"agree": 19, "disagree": 0}, "on_each_pair's_order": {"agree": 144, "disagree": 0, "too_close_to_tell": 27}, "mean_difference": 0.0174, "mean_absolute_difference_as_percent_of_the_mean_size": 5.2, "mean_absolute_difference_in_changes_between_members_as_percent_of_their_mean_size": 17.3}, "r²SCAN+rVV10 against HSE06": {"on_each_member's_sign": {"agree": 16, "disagree": 0}, "on_each_pair's_order": {"agree": 93, "disagree": 0, "too_close_to_tell": 27}, "mean_difference": 0.005, "mean_absolute_difference_as_percent_of_the_mean_size": 6.7, "mean_absolute_difference_in_changes_between_members_as_percent_of_their_mean_size": 21.7}, "rev-vdW-DF2 against HSE06": {"on_each_member's_sign": {"agree": 15, "disagree": 0}, "on_each_pair's_order": {"agree": 74, "disagree": 3, "too_close_to_tell": 28}, "mean_difference": 0.006, "mean_absolute_difference_as_percent_of_the_mean_size": 16.0, "mean_absolute_difference_in_changes_between_members_as_percent_of_their_mean_size": 47.2}}}]}